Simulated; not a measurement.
{"material": "amorphous Si₅₃La₃₀Hf₁₇ oxide", "nominal_atomic_percent": {"Hf": 5.96, "La": 10.53, "O": 64.91, "Si": 18.6}, "how_its_cells_were_made": "The learned potential PET-MAD-S 1.6 cooled 6 melts of about 98 atoms (starting temperature 3600 to 4200 K) at 78 to 93 K/ps, with its pressure corrected to DFT's, to 45% of their starting temperature, and then to 300 K in a few ps. VASP, in r²SCAN+rVV10 without spin, then relaxed each glass's atoms and volume at 0 K. Springs kept the hot anions from pairing. So fast a quench leaves more disorder than a real glass has, and the composition may really crystallise or unmix.", "cell": "Number 5 of 6. One cell's values scatter about the glass's.", "atoms_in_the_cell": {"Hf": 5, "La": 12, "O": 66, "Si": 19}, "structure": {"method": "A learned potential's quench, last relaxed in r²SCAN+rVV10 by our DFT code.", "cubic_cell_side_angstrom": 11.358, "positions_angstrom": {"Hf": [[2.59, 3.82, 6.06], [0.82, 6.48, 6.25], [9.67, 8.76, 7.0], [4.06, 6.62, 4.94], [5.54, 3.95, 3.57]], "La": [[7.52, 8.83, 10.45], [1.73, 0.71, 4.41], [0.73, 4.73, 2.87], [6.25, 7.7, 2.29], [7.78, 2.62, 7.39], [5.63, 3.23, 10.75], [4.11, 10.93, 7.77], [11.1, 0.93, 8.82], [6.44, 0.19, 1.67], [9.41, 3.97, 0.37], [3.55, 8.43, 10.83], [1.58, 5.28, 9.85]], "O": [[10.74, 6.88, 7.86], [2.08, 1.16, 0.25], [9.83, 4.06, 2.77], [0.43, 0.23, 1.92], [0.12, 8.63, 6.02], [5.62, 6.01, 3.73], [7.56, 2.14, 0.57], [10.62, 6.27, 1.24], [10.68, 5.79, 5.1], [1.5, 9.44, 4.02], [2.31, 10.42, 6.24], [6.7, 4.36, 8.64], [10.91, 9.6, 8.6], [8.87, 0.55, 8.02], [8.69, 10.21, 6.09], [1.34, 2.97, 9.54], [11.16, 0.72, 5.52], [7.38, 3.24, 3.14], [0.3, 10.29, 10.97], [5.0, 1.87, 3.43], [2.04, 5.56, 4.85], [6.11, 2.43, 5.69], [5.93, 6.85, 9.31], [5.78, 9.28, 0.57], [4.97, 8.54, 4.99], [9.4, 2.67, 4.96], [9.54, 1.91, 10.32], [1.23, 7.95, 10.17], [4.99, 11.26, 5.25], [8.39, 7.86, 1.26], [10.4, 4.9, 9.68], [10.8, 8.99, 1.74], [3.39, 3.42, 7.84], [4.72, 6.51, 6.84], [3.46, 10.68, 10.23], [2.22, 5.44, 1.28], [7.94, 11.09, 11.05], [3.81, 1.79, 9.71], [9.17, 4.96, 7.17], [3.33, 6.7, 9.13], [6.97, 1.76, 9.49], [8.4, 6.51, 9.08], [6.44, 9.96, 3.37], [7.24, 5.17, 11.03], [2.06, 1.04, 7.99], [8.14, 9.36, 8.31], [4.71, 4.22, 1.79], [10.03, 8.23, 10.74], [4.56, 6.71, 0.85], [0.81, 3.06, 5.26], [2.02, 9.44, 1.49], [0.09, 2.89, 0.88], [4.6, 8.79, 8.48], [4.18, 4.42, 5.0], [8.2, 4.98, 4.76], [4.73, 1.08, 0.56], [10.44, 2.58, 7.31], [3.24, 7.59, 3.17], [1.77, 2.35, 2.71], [3.84, 10.19, 3.21], [2.43, 7.78, 5.97], [3.44, 1.89, 5.58], [8.71, 7.32, 6.01], [1.46, 5.06, 7.37], [3.73, 4.57, 10.8], [6.41, 11.28, 7.43]], "Si": [[7.05, 5.66, 9.49], [1.61, 9.14, 5.65], [8.74, 3.69, 3.87], [2.58, 2.37, 8.75], [9.17, 5.82, 5.74], [7.91, 10.75, 7.43], [0.5, 10.1, 1.22], [9.75, 5.76, 8.51], [10.79, 2.26, 5.79], [4.62, 7.17, 8.29], [8.07, 1.29, 10.59], [3.78, 5.28, 0.91], [9.99, 7.72, 0.99], [1.08, 1.74, 1.39], [11.35, 8.94, 10.0], [3.5, 0.75, 10.96], [4.96, 1.55, 5.02], [2.68, 9.05, 2.96], [5.12, 9.95, 4.29]]}}, "density": {"method": "The volume that VASP's r²SCAN+rVV10 gave after the learned potential's quench.", "known_error": "It was 4% from the measured density (root mean square) in 45 oxide glasses and dense films.", "g_per_cm3": 4.7}, "thermal_conductivity": {"method": "Calculated by the harmonic theory of Allen and Feldman, in r²SCAN+rVV10 without spin, by our plane-wave PAW DFT code. That relaxed the cell's atoms again at its volume, to 0.003 eV/Å, and found its force constants by perturbation theory, at 500 eV and Γ. They were interpolated to 4×4×4 wavevectors, with the long-ranged forces of the Born charges. A mode's diffusivity sums its couplings to the others by the heat flux, and we gave that sum's delta function a Gaussian's standard deviation of 1.2 meV, which is four spacings of the lower half of the modes. The modes have Bose–Einstein statistics, and the structure is frozen at every temperature. Anharmonicity, the long free paths of sound waves, any electrons' heat and a film's interfaces are left out.", "known_error": "It usually reads low, and it failed its check on films. For about 55 bulk oxide glasses at room temperature, it gave a median 0.8 of the measured value, and 0.65 to 1.1 for eight in ten. About a quarter of those were measured as diffusivities, which we multiplied by our own heat capacities. For 19 oxide and nitride films the median was 0.8 too, but that range was 0.5 to 1.6, and it predicted the changes between one laboratory's films no better than assuming none. In–Zn and In–Ga–Zn oxides read 0.45 to 0.75, and no oxide of Hf or Zr could be checked. Other temperatures are nearly unchecked, and the cold values can be much lower still, as Si₃N₄'s was at 100 K.", "at_300_k_w_per_m_k": 0.591, "along_x_y_and_z_at_300_k_w_per_m_k": [0.584, 0.633, 0.557], "by_temperature_w_per_m_k": {"100 K": 0.343, "150 K": 0.441, "200 K": 0.508, "250 K": 0.555, "300 K": 0.591, "400 K": 0.64, "500 K": 0.671, "600 K": 0.691}}, "dielectric_response": {"method": "Perturbation theory in r²SCAN+rVV10 by our DFT code, on a shifted 2×2×2 mesh, with the ions' part from the harmonic modes at Γ. One soft mode can dominate that part in a cell.", "known_error": "These weren't themselves checked against measurements. In 356 oxide cells both constants were a median 2% above those of a method in VASP, whose static constant erred by about 25% against measured oxides. That one was 1.6 to 1.8 times too high for five of nine films with much La or Zr, and only 0.4 to 0.6 of the four highest measured constants, those of Nb₂O₅, SrTa₂O₆, LaLuO₃ and a bismuth borate.", "electronic_dielectric_constant": 3.11, "static_dielectric_constant": 12.2, "mean_born_charges_e": {"Hf": 4.56, "La": 4.01, "O": -2.0, "Si": 3.21}}, "run_times": ["r²SCAN+rVV10 relaxation, perturbation theory with a field and Allen–Feldman sums in our DFT code (102 atoms): 635 s on 16 vCPUs (AMD EPYC)."]}